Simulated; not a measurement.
{"formula": "KCr4O8", "space_group": "I4/m", "property": "orbital make-up of the electronic states", "method": {"name": "r²SCAN+U (U = 1 eV on Cr), with Löwdin's projections of the states", "program": "our DFT code", "known_error": "In our tests on eleven compounds of Cr to Ni, VASP's U, which acts on other orbitals than our DFT code's, gave the d states 1 to 9 points more of the valence edge, in one made the lowest empty state another band's, and moved the d states' centre up by up to 0.4 eV and the anion's p down by up to 0.6 in the five where those were compared, while another choice of orbitals often changes a share by 10 to 60% of itself."}, "notes": ["Our DFT code projects the states on free atoms' orbitals, made orthogonal by Löwdin's method, and our own script averages over energy, so counts and shares are approximate.", "A shell's centre is the mean energy of the middle 80% of its filled states, over all its element's atoms, and its marks are the means around their 10% and 90% points. Its count includes its share of the bonds, so a formally empty shell has one too.", "What a shell has below the lowest energy that is counted, as in the 2s bands of N, O and F, is left out, so its count can be short.", "Energies are from the Fermi level, and states are counted down to −12 eV, or −17 for K 3p. A shell may have gaps between its marks, so its centre is a mean and needn't be a level. Weight in a distant band can pull a mark far out, and the centre too.", "The U lowers the filled states of the shell that it acts on and raises the empty ones, so these figures depend on its size.", "Densities of states are of both spins, and are converged to about 5%, except beside narrow peaks and in dips. Those at the Fermi level are averaged over about 0.1 eV, so beside a steep edge they take in its tail.", "The empty d shell of K isn't projected on, though those of Ca, Sr and Ba are. So the other atoms' figures take in part of that weight, and can read up to about a fifth higher than they would beside one of those three.", "The rest of the states lies in shells that aren't named, such as most elements' outer s, or in no orbital, as between the atoms. Most metals' empty p shells aren't projected on, so their neighbours' counts and shares take in part of that weight.", "The remaining notes are on the crystal's structure and ground state.", "r²SCAN+U can choose the wrong magnetic order, or give one to a crystal that really has none."], "caution": "The crystal's structure or ground state is in some doubt; see the notes after the results.", "values": {"filled_shells": {"K 3p": {"electrons_per_atom": 6.0, "centre_eV": -13.09, "lower_mark_eV": -13.7, "upper_mark_eV": -12.7}, "Cr 3d": {"electrons_per_atom": 4.0, "centre_eV": -3.39, "lower_mark_eV": -6.2, "upper_mark_eV": -0.9}, "O 2p": {"electrons_per_atom": 4.9, "centre_eV": -3.98, "lower_mark_eV": -6.1, "upper_mark_eV": -1.8}}, "states_at_the_fermi_level_per_eV_per_atom": 0.22, "mean_states_per_eV_per_atom_in_ranges_from_the_fermi_level": {"−1.5 to 0 eV": 0.39, "−0.3 to 0 eV": 0.088, "0 to 0.3 eV": 0.54, "0 to 1.5 eV": 0.15}, "shares_at_the_fermi_level_percent": {"Cr 3d": 51, "O 2p": 44, "the rest": 5}, "states_at_the_fermi_level_per_eV_per_atom_of_its_element": {"Cr 3d": 0.36, "O 2p": 0.16}}, "structure": {"cell": {"a": 9.766, "c": 2.945}, "sites": [["K", "2a", 0, 0, 0], ["Cr", "8h", 0.1524, 0.3361, 0], ["O", "8h", 0.0396, 0.6626, 0], ["O", "8h", 0.2975, 0.6542, 0]], "relaxed_in": "r²SCAN+U (U = 1 eV on Cr)", "starting_structure": "a calculated one from the Materials Project"}, "ground_state": {"method": "r²SCAN+U", "program": "our DFT code", "energy_above_hull_meV_per_atom": 8, "magnetic_order": "ferromagnetic"}, "notes_on_the_results": {"notes": ["Within 1.5 eV of the Fermi level the density of states, per eV and atom and averaged over about 0.1 eV, is highest (0.70) at −1.25 eV. Within 1.5 eV of the Fermi level it is lowest (0.000) at +1.45 eV.", "The remaining notes are on the crystal's structure and ground state.", "The electrons with a U may settle in several states, and this is the lowest that a search found in this cell.", "The crystal comes out as a metal with its U, which suits insulators: a U favours moments, and an order of charges or orbitals that would open a gap can be missed."]}, "run_times": {"this_property": ["Our DFT code, r²SCAN+U single point with density of states (13 atoms, 13×13×13 k-mesh, 23×23×23 k-mesh for the density of states, spin-polarised): 3.6 min on 16 vCPUs (AMD EPYC)."]}}